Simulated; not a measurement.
{"material": "amorphous Nb₀.₆Y₀.₄O₁.₈N₀.₂ on 4H-SiC", "family": "amorphous insulators on GaN and silicon carbide", "design": {"channel": "4H-SiC", "host": "Nb", "guest": "Y", "share": 0.4, "nitrogen": 0.1}, "what": "one periodic stack of amorphous Nb₀.₆Y₀.₄O₁.₈N₀.₂ and 4H-SiC(0001), with two interfaces", "formula": "Nb19Y13C120H24N8O67Si120", "method": "Quenched from the melt with the learned potential PET-MAD, and partly relaxed in r²SCAN with the channel's inner planes held. The barriers use this stack's line-up, HSE06 edges for the channel, and dielectric-dependent PBE0 edges for the vibrating glass. The channel is two mirrored halves, whose backs are capped with hydrogen and face each other across a gap.", "check_against_measurements": {"summary": "Barriers for holes were compared with 18 photoemission values from three groups, mostly of simple oxides on GaN. A change of insulator within one group's values was 0.63 eV off, against 1.03 eV for predicting no change, but among the metal oxides alone it was hardly better than predicting no change. Barriers for electrons failed the same check (1.6 eV off, no better than no change), and oxynitrides, the interface's own dipole and the other properties are unchecked.", "properties": {"barrier for holes": {"bar": "missed, with an error in a change of 0.63 eV, where 0.5 was allowed and predicting no change gives 1.03", "least_change_taken_as_resolved": "0.65 eV"}}, "failed": {"barrier for electrons": "an error in a change of 1.63 eV, against a bar of 0.50 and 1.60 for predicting no change"}}, "known_limit": "Against 12 measured cases on GaN and SiC, ten of this method's conduction edges were within about 0.8 eV, as often high as low. MgO's was about 3 eV too low, and that of an oxide of Al and Ti 1.5 eV too high. So a change in the barrier for electrons between insulators was no better than predicting none.", "caveats": ["By our own rule, a cell is partly crystallised if its cations' strongest Bragg peak is over half a perfect crystal's. Glassy ones have 0.15 to 0.4 of it, and some lie between.", "The hybrid's gaps of these glasses can miss those of real films by about 2 eV either way. Silica's is 9.9 eV against a measured 8.9 (Afanas'ev and Stesmans, 2000), and MgO's barriers on GaN are 2.3 eV for holes and 0.1 for electrons, against a measured 1.2 and 2.8 (Supardan and colleagues, 2019)."], "quench_ps": 13.8, "partly_crystallised": false, "strongest_bragg_peak_of_the_cations": 0.312, "barriers_ev": {"electrons": -0.727, "holes": 2.208}, "r2scan_gap_at_one_k_point_ev": 1.653, "largest_force_left_ev_angstrom": 0.153, "structure_from_learned_potential": {"lattice_angstrom": [[9.228, 5.328, 0.0], [-9.228, 5.328, 0.0], [0.0, 0.0, 45.552]], "sites_fractional": [["Si", 0.002, 0.501, 0.6022], ["Si", 0.165, 0.8327, 0.6036], ["Si", 0.9928, 0.998, 0.6033], ["Si", 0.1604, 0.3291, 0.5996], ["Si", 0.3344, 0.6695, 0.6013], ["Si", 0.3296, 0.166, 0.6043], ["Si", 0.4901, 0.4939, 0.6016], ["Si", 0.661, 0.8225, 0.6013], ["Si", 0.505, 0.0018, 0.6043], ["Si", 0.6661, 0.3395, 0.6021], ["Si", 0.8349, 0.6673, 0.6025], ["Si", 0.8304, 0.1663, 0.6005], ["C", 0.1661, 0.6684, 0.5881], ["C", 0.3342, 1.0, 0.5906], ["C", 0.1629, 0.1624, 0.5884], ["C", 0.3283, 0.4988, 0.5874], ["C", 0.5013, 0.8353, 0.588], ["C", 0.4947, 0.3306, 0.5882], ["C", 0.6631, 0.6585, 0.588], ["C", 0.8278, 0.996, 0.5881], ["C", 0.6649, 0.1696, 0.5883], ["C", 0.8356, 0.502, 0.5883], ["C", 0.9998, 0.8348, 0.5887], ["C", 0.997, 0.3329, 0.5871], ["Si", 0.1663, 0.6673, 0.5467], ["Si", 0.3337, 0.0001, 0.5477], ["Si", 0.1662, 0.1653, 0.5467], ["Si", 0.3326, 0.4999, 0.5461], ["Si", 0.5004, 0.8344, 0.5467], ["Si", 0.4987, 0.3325, 0.5467], ["Si", 0.6661, 0.6649, 0.5465], ["Si", 0.8324, 0.999, 0.5466], ["Si", 0.6658, 0.1669, 0.5468], ["Si", 0.8339, 0.5005, 0.5467], ["Si", 0.0002, 0.8337, 0.547], ["Si", 0.9994, 0.3336, 0.546], ["C", 0.1667, 0.5, 0.5326], ["C", 0.3333, 0.8333, 0.5326], ["C", 0.1667, 1.0, 0.5326], ["C", 0.3333, 0.3333, 0.5326], ["C", 0.5, 0.6667, 0.5326], ["C", 0.5, 0.1667, 0.5326], ["C", 0.6667, 0.5, 0.5326], ["C", 0.8333, 0.8333, 0.5326], ["C", 0.6667, 1.0, 0.5326], ["C", 0.8333, 0.3333, 0.5326], ["C", 0.0, 0.6667, 0.5326], ["C", 0.0, 0.1667, 0.5326], ["Si", 0.1667, 0.5, 0.4911], ["Si", 0.3333, 0.8333, 0.4911], ["Si", 0.1667, 1.0, 0.4911], ["Si", 0.3333, 0.3333, 0.4911], ["Si", 0.5, 0.6667, 0.4911], ["Si", 0.5, 0.1667, 0.4911], ["Si", 0.6667, 0.5, 0.4911], ["Si", 0.8333, 0.8333, 0.4911], ["Si", 0.6667, 1.0, 0.4911], ["Si", 0.8333, 0.3333, 0.4911], ["Si", 0.0, 0.6667, 0.4911], ["Si", 0.0, 0.1667, 0.4911], ["C", 0.1667, 0.6667, 0.4772], ["C", 0.3333, 0.0, 0.4772], ["C", 0.1667, 0.1667, 0.4772], ["C", 0.3333, 0.5, 0.4772], ["C", 0.5, 0.8333, 0.4772], ["C", 0.5, 0.3333, 0.4772], ["C", 0.6667, 0.6667, 0.4772], ["C", 0.8333, 0.0, 0.4772], ["C", 0.6667, 0.1667, 0.4772], ["C", 0.8333, 0.5, 0.4772], ["C", 0.0, 0.8333, 0.4772], ["C", 0.0, 0.3333, 0.4772], ["Si", 0.1667, 0.6667, 0.4358], ["Si", 0.3333, 0.0, 0.4358], ["Si", 0.1667, 0.1667, 0.4358], ["Si", 0.3333, 0.5, 0.4358], ["Si", 0.5, 0.8333, 0.4358], ["Si", 0.5, 0.3333, 0.4358], ["Si", 0.6667, 0.6667, 0.4358], ["Si", 0.8333, 0.0, 0.4358], ["Si", 0.6667, 0.1667, 0.4358], ["Si", 0.8333, 0.5, 0.4358], ["Si", 0.0, 0.8333, 0.4358], ["Si", 0.0, 0.3333, 0.4358], ["C", 1.0, 0.5, 0.4221], ["C", 0.1667, 0.8333, 0.4221], ["C", 0.0, 0.0, 0.4221], ["C", 0.1667, 0.3333, 0.4221], ["C", 0.3333, 0.6667, 0.4221], ["C", 0.3333, 0.1667, 0.4221], ["C", 0.5, 0.5, 0.4221], ["C", 0.6667, 0.8333, 0.4221], ["C", 0.5, 1.0, 0.4221], ["C", 0.6667, 0.3333, 0.4221], ["C", 0.8333, 0.6667, 0.4221], ["C", 0.8333, 0.1667, 0.4221], ["Si", 1.0, 0.5, 0.3805], ["Si", 0.1667, 0.8333, 0.3805], ["Si", 0.0, 0.0, 0.3805], ["Si", 0.1667, 0.3333, 0.3805], ["Si", 0.3333, 0.6667, 0.3805], ["Si", 0.3333, 0.1667, 0.3805], ["Si", 0.5, 0.5, 0.3805], ["Si", 0.6667, 0.8333, 0.3805], ["Si", 0.5, 1.0, 0.3805], ["Si", 0.6667, 0.3333, 0.3805], ["Si", 0.8333, 0.6667, 0.3805], ["Si", 0.8333, 0.1667, 0.3805], ["C", 0.1667, 0.6667, 0.3667], ["C", 0.3333, 0.0, 0.3667], ["C", 0.1667, 0.1667, 0.3667], ["C", 0.3333, 0.5, 0.3667], ["C", 0.5, 0.8333, 0.3667], ["C", 0.5, 0.3333, 0.3667], ["C", 0.6667, 0.6667, 0.3667], ["C", 0.8333, 0.0, 0.3667], ["C", 0.6667, 0.1667, 0.3667], ["C", 0.8333, 0.5, 0.3667], ["C", 0.0, 0.8333, 0.3667], ["C", 0.0, 0.3333, 0.3667], ["H", 0.1667, 0.6667, 0.3432], ["H", 0.3333, 0.0, 0.3432], ["H", 0.1667, 0.1667, 0.3432], ["H", 0.3333, 0.5, 0.3432], ["H", 0.5, 0.8333, 0.3432], ["H", 0.5, 0.3333, 0.3432], ["H", 0.6667, 0.6667, 0.3432], ["H", 0.8333, 0.0, 0.3432], ["H", 0.6667, 0.1667, 0.3432], ["H", 0.8333, 0.5, 0.3432], ["H", 0.0, 0.8333, 0.3432], ["H", 0.0, 0.3333, 0.3432], ["Si", 0.999, 0.5041, 0.0008], ["Si", 0.166, 0.8337, 0.0008], ["Si", 0.9999, 0.001, 0.999], ["Si", 0.1705, 0.3382, 0.9995], ["Si", 0.3315, 0.6704, 0.9994], ["Si", 0.3324, 0.1705, 0.9986], ["Si", 0.5027, 0.5039, 0.9993], ["Si", 0.6653, 0.8376, 0.0004], ["Si", 0.4999, 0.0012, 0.9994], ["Si", 0.6674, 0.3384, 0.9995], ["Si", 0.8347, 0.6693, 0.0001], ["Si", 0.834, 0.1685, 0.0002], ["C", 0.1664, 0.6679, 0.0145], ["C", 0.3337, 0.0033, 0.0128], ["C", 0.1664, 0.1696, 0.0134], ["C", 0.3361, 0.5054, 0.0131], ["C", 0.4973, 0.8343, 0.0139], ["C", 0.4996, 0.3357, 0.0134], ["C", 0.6676, 0.6703, 0.0131], ["C", 0.8339, 0.0025, 0.0138], ["C", 0.667, 0.1699, 0.0131], ["C", 0.8333, 0.5024, 0.0143], ["C", 0.0001, 0.8349, 0.0139], ["C", 0.0012, 0.3364, 0.0126], ["Si", 0.1668, 0.6669, 0.0556], ["Si", 0.3336, 0.001, 0.0548], ["Si", 0.1668, 0.1672, 0.0548], ["Si", 0.3342, 0.5011, 0.0549], ["Si", 0.4992, 0.8332, 0.0552], ["Si", 0.4997, 0.3335, 0.0549], ["Si", 0.6667, 0.6672, 0.055], ["Si", 0.8336, 0.0004, 0.0551], ["Si", 0.6665, 0.1672, 0.0549], ["Si", 0.8333, 0.5004, 0.0554], ["Si", 0.9999, 0.8335, 0.0552], ["Si", 0.0002, 0.3336, 0.0549], ["C", 0.1667, 0.5, 0.069], ["C", 0.3333, 0.8333, 0.069], ["C", 0.1667, 1.0, 0.069], ["C", 0.3333, 0.3333, 0.069], ["C", 0.5, 0.6667, 0.069], ["C", 0.5, 0.1667, 0.069], ["C", 0.6667, 0.5, 0.069], ["C", 0.8333, 0.8333, 0.069], ["C", 0.6667, 1.0, 0.069], ["C", 0.8333, 0.3333, 0.069], ["C", 0.0, 0.6667, 0.069], ["C", 0.0, 0.1667, 0.069], ["Si", 0.1667, 0.5, 0.1105], ["Si", 0.3333, 0.8333, 0.1105], ["Si", 0.1667, 1.0, 0.1105], ["Si", 0.3333, 0.3333, 0.1105], ["Si", 0.5, 0.6667, 0.1105], ["Si", 0.5, 0.1667, 0.1105], ["Si", 0.6667, 0.5, 0.1105], ["Si", 0.8333, 0.8333, 0.1105], ["Si", 0.6667, 1.0, 0.1105], ["Si", 0.8333, 0.3333, 0.1105], ["Si", 0.0, 0.6667, 0.1105], ["Si", 0.0, 0.1667, 0.1105], ["C", 0.1667, 0.6667, 0.1244], ["C", 0.3333, 0.0, 0.1244], ["C", 0.1667, 0.1667, 0.1244], ["C", 0.3333, 0.5, 0.1244], ["C", 0.5, 0.8333, 0.1244], ["C", 0.5, 0.3333, 0.1244], ["C", 0.6667, 0.6667, 0.1244], ["C", 0.8333, 0.0, 0.1244], ["C", 0.6667, 0.1667, 0.1244], ["C", 0.8333, 0.5, 0.1244], ["C", 0.0, 0.8333, 0.1244], ["C", 0.0, 0.3333, 0.1244], ["Si", 0.1667, 0.6667, 0.1658], ["Si", 0.3333, 0.0, 0.1658], ["Si", 0.1667, 0.1667, 0.1658], ["Si", 0.3333, 0.5, 0.1658], ["Si", 0.5, 0.8333, 0.1658], ["Si", 0.5, 0.3333, 0.1658], ["Si", 0.6667, 0.6667, 0.1658], ["Si", 0.8333, 0.0, 0.1658], ["Si", 0.6667, 0.1667, 0.1658], ["Si", 0.8333, 0.5, 0.1658], ["Si", 0.0, 0.8333, 0.1658], ["Si", 0.0, 0.3333, 0.1658], ["C", 1.0, 0.5, 0.1795], ["C", 0.1667, 0.8333, 0.1795], ["C", 0.0, 0.0, 0.1795], ["C", 0.1667, 0.3333, 0.1795], ["C", 0.3333, 0.6667, 0.1795], ["C", 0.3333, 0.1667, 0.1795], ["C", 0.5, 0.5, 0.1795], ["C", 0.6667, 0.8333, 0.1795], ["C", 0.5, 1.0, 0.1795], ["C", 0.6667, 0.3333, 0.1795], ["C", 0.8333, 0.6667, 0.1795], ["C", 0.8333, 0.1667, 0.1795], ["Si", 1.0, 0.5, 0.2211], ["Si", 0.1667, 0.8333, 0.2211], ["Si", 0.0, 0.0, 0.2211], ["Si", 0.1667, 0.3333, 0.2211], ["Si", 0.3333, 0.6667, 0.2211], ["Si", 0.3333, 0.1667, 0.2211], ["Si", 0.5, 0.5, 0.2211], ["Si", 0.6667, 0.8333, 0.2211], ["Si", 0.5, 1.0, 0.2211], ["Si", 0.6667, 0.3333, 0.2211], ["Si", 0.8333, 0.6667, 0.2211], ["Si", 0.8333, 0.1667, 0.2211], ["C", 0.1667, 0.6667, 0.2349], ["C", 0.3333, 0.0, 0.2349], ["C", 0.1667, 0.1667, 0.2349], ["C", 0.3333, 0.5, 0.2349], ["C", 0.5, 0.8333, 0.2349], ["C", 0.5, 0.3333, 0.2349], ["C", 0.6667, 0.6667, 0.2349], ["C", 0.8333, 0.0, 0.2349], ["C", 0.6667, 0.1667, 0.2349], ["C", 0.8333, 0.5, 0.2349], ["C", 0.0, 0.8333, 0.2349], ["C", 0.0, 0.3333, 0.2349], ["H", 0.1667, 0.6667, 0.2584], ["H", 0.3333, 0.0, 0.2584], ["H", 0.1667, 0.1667, 0.2584], ["H", 0.3333, 0.5, 0.2584], ["H", 0.5, 0.8333, 0.2584], ["H", 0.5, 0.3333, 0.2584], ["H", 0.6667, 0.6667, 0.2584], ["H", 0.8333, 0.0, 0.2584], ["H", 0.6667, 0.1667, 0.2584], ["H", 0.8333, 0.5, 0.2584], ["H", 0.0, 0.8333, 0.2584], ["H", 0.0, 0.3333, 0.2584], ["O", 0.003, 0.9362, 0.8952], ["O", 0.3635, 0.2703, 0.8147], ["O", 0.6591, 0.8553, 0.9649], ["N", 0.694, 0.6311, 0.7531], ["O", 0.1344, 0.9611, 0.7095], ["O", 0.3477, 0.4205, 0.7568], ["O", 0.3102, 0.6735, 0.9627], ["Y", 0.1168, 0.8504, 0.8648], ["Nb", 0.8522, 0.6152, 0.7851], ["O", 0.6622, 0.3598, 0.6373], ["Y", 0.2452, 0.5169, 0.7304], ["O", 0.198, 0.53, 0.783], ["Nb", 0.8686, 0.1661, 0.7331], ["O", 0.0036, 0.9934, 0.9639], ["O", 0.2039, 0.2471, 0.9071], ["N", 0.1836, 0.0926, 0.7682], ["O", 0.8793, 0.7865, 0.7999], ["N", 0.5011, 0.597, 0.7127], ["O", 0.7828, 0.8017, 0.6929], ["O", 0.8415, 0.6767, 0.6386], ["O", 0.0303, 0.6359, 0.793], ["Nb", 0.2751, 0.1161, 0.7298], ["O", 0.8453, 0.2881, 0.8334], ["Y", 0.9825, 0.323, 0.669], ["N", 0.3224, 0.1826, 0.9605], ["O", 0.606, 0.2807, 0.863], ["O", 0.3121, 0.2732, 0.7045], ["O", 0.3175, 0.0477, 0.8905], ["Nb", 0.4489, 0.9149, 0.727], ["O", 0.6013, 0.9163, 0.7051], ["Nb", 0.3033, 0.3325, 0.661], ["N", 0.2163, 0.4716, 0.8415], ["O", 0.6885, 0.131, 0.7483], ["O", 0.8267, 0.1593, 0.9635], ["O", 0.7762, 0.9367, 0.8556], ["O", 0.147, 0.3126, 0.636], ["O", 0.8143, 0.4864, 0.9081], ["Nb", 0.7066, 0.515, 0.9352], ["O", 0.6534, 0.7948, 0.6369], ["Nb", 0.194, 0.6123, 0.8196], ["Nb", 0.5225, 0.9254, 0.7925], ["N", 0.3237, 0.1815, 0.643], ["O", 0.9821, 0.2238, 0.768], ["O", 0.8083, 0.4496, 0.7543], ["O", 0.7007, 0.6683, 0.9118], ["O", 0.6131, 0.1109, 0.9119], ["O", 0.139, 0.7722, 0.9109], ["O", 0.2946, 0.7409, 0.7138], ["Y", 0.6526, 0.5978, 0.6665], ["O", 0.3429, 0.681, 0.6364], ["O", 0.5283, 0.0156, 0.6407], ["Nb", 0.6662, 0.7682, 0.7285], ["O", 0.5292, 0.8176, 0.7583], ["O", 0.828, 0.656, 0.9641], ["O", 0.5267, 0.1069, 0.8044], ["Nb", 0.6789, 0.0136, 0.9405], ["O", 0.3738, 0.5104, 0.9021], ["Nb", 0.8151, 0.4403, 0.7118], ["Y", 0.9403, 0.9967, 0.7848], ["O", 0.7591, 0.2644, 0.69], ["O", 0.5109, 0.9965, 0.9637], ["O", 0.4191, 0.0575, 0.7091], ["O", 0.0759, 0.6344, 0.8496], ["Y", 0.197, 0.669, 0.6666], ["O", 0.8634, 0.7103, 0.8621], ["O", 0.5157, 0.3537, 0.9163], ["Y", 0.0045, 0.8557, 0.6698], ["O", 0.7182, 0.0184, 0.8031], ["O", 0.1642, 0.8223, 0.9648], ["O", 0.3878, 0.7862, 0.8188], ["N", 0.4555, 0.4781, 0.6398], ["O", 0.3769, 0.9402, 0.7648], ["Y", 0.7334, 0.9766, 0.6645], ["O", 0.7441, 0.4682, 0.8117], ["O", 0.1276, 0.5103, 0.9085], ["O", 0.6764, 0.3617, 0.964], ["Nb", 0.336, 0.1077, 0.797], ["O", 0.1573, 0.8258, 0.6403], ["Y", 0.5399, 0.1951, 0.6681], ["Nb", 0.3345, 0.3396, 0.9392], ["O", 0.9541, 0.606, 0.693], ["O", 0.9761, 0.9921, 0.6392], ["Nb", 0.8838, 0.1405, 0.847], ["O", 0.9167, 0.1215, 0.6951], ["Nb", 0.5268, 0.4532, 0.737], ["Y", 0.7448, 0.2695, 0.7898], ["O", 0.1955, 0.3573, 0.9638], ["O", 0.9821, 0.2351, 0.8794], ["Nb", 0.8089, 0.8256, 0.8863], ["O", 0.742, 0.9414, 0.9112], ["O", 0.0045, 0.521, 0.9643], ["O", 0.2232, 0.9666, 0.8236], ["O", 0.0168, 0.5008, 0.6381], ["Nb", 0.1511, 0.6477, 0.9385], ["Y", 0.2119, 0.3361, 0.7968], ["Nb", 0.2002, 0.4132, 0.8851], ["O", 0.5069, 0.5001, 0.9628], ["Nb", 0.5088, 0.192, 0.8957], ["O", 0.4642, 0.249, 0.7535], ["Y", 0.8287, 0.4808, 0.8587], ["Y", 0.1488, 0.9802, 0.9338], ["N", 0.6316, 0.4245, 0.7017], ["O", 0.208, 0.4632, 0.6839], ["O", 0.8342, 0.1678, 0.6363], ["O", 0.0285, 0.1476, 0.8233], ["O", 0.9858, 0.3768, 0.7221], ["O", 0.8265, 0.9644, 0.7444]]}, "structure_after_r2scan": {"lattice_angstrom": [[9.228, 5.328, 0.0], [-9.228, 5.328, 0.0], [0.0, 0.0, 45.552]], "sites_fractional": [["Si", 0.0028, 0.4997, 0.6019], ["Si", 0.1661, 0.8318, 0.6032], ["Si", 0.9942, 0.9986, 0.6024], ["Si", 0.1622, 0.3289, 0.5993], ["Si", 0.3348, 0.6686, 0.6013], ["Si", 0.3307, 0.1656, 0.6039], ["Si", 0.4918, 0.4939, 0.6015], ["Si", 0.6622, 0.8224, 0.6011], ["Si", 0.5053, 0.0004, 0.6037], ["Si", 0.667, 0.3389, 0.6019], ["Si", 0.837, 0.6675, 0.6018], ["Si", 0.8311, 0.1654, 0.6002], ["C", 0.1667, 0.6674, 0.588], ["C", 0.3348, 0.9993, 0.5905], ["C", 0.1642, 0.1626, 0.5881], ["C", 0.3295, 0.4986, 0.5875], ["C", 0.5017, 0.8339, 0.5879], ["C", 0.4962, 0.3305, 0.5881], ["C", 0.6646, 0.6587, 0.5879], ["C", 0.8284, 0.9958, 0.5878], ["C", 0.6658, 0.1693, 0.5883], ["C", 0.8364, 0.5011, 0.5883], ["C", 0.0014, 0.8351, 0.5885], ["C", 0.9981, 0.3319, 0.5872], ["Si", 0.1664, 0.667, 0.5466], ["Si", 0.3338, 0.0, 0.5475], ["Si", 0.1664, 0.1653, 0.5465], ["Si", 0.3328, 0.4999, 0.5461], ["Si", 0.5005, 0.8342, 0.5466], ["Si", 0.4988, 0.3325, 0.5467], ["Si", 0.6661, 0.6646, 0.5464], ["Si", 0.8322, 0.9989, 0.5464], ["Si", 0.666, 0.167, 0.5467], ["Si", 0.8341, 0.5003, 0.5466], ["Si", 0.0006, 0.8338, 0.5468], ["Si", 0.9995, 0.3333, 0.546], ["C", 0.1667, 0.5, 0.5326], ["C", 0.3333, 0.8333, 0.5326], ["C", 0.1667, 1.0, 0.5326], ["C", 0.3333, 0.3333, 0.5326], ["C", 0.5, 0.6667, 0.5326], ["C", 0.5, 0.1667, 0.5326], ["C", 0.6667, 0.5, 0.5326], ["C", 0.8333, 0.8333, 0.5326], ["C", 0.6667, 1.0, 0.5326], ["C", 0.8333, 0.3333, 0.5326], ["C", 0.0, 0.6667, 0.5326], ["C", 0.0, 0.1667, 0.5326], ["Si", 0.1667, 0.5, 0.4911], ["Si", 0.3333, 0.8333, 0.4911], ["Si", 0.1667, 1.0, 0.4911], ["Si", 0.3333, 0.3333, 0.4911], ["Si", 0.5, 0.6667, 0.4911], ["Si", 0.5, 0.1667, 0.4911], ["Si", 0.6667, 0.5, 0.4911], ["Si", 0.8333, 0.8333, 0.4911], ["Si", 0.6667, 1.0, 0.4911], ["Si", 0.8333, 0.3333, 0.4911], ["Si", 0.0, 0.6667, 0.4911], ["Si", 0.0, 0.1667, 0.4911], ["C", 0.1667, 0.6667, 0.4772], ["C", 0.3333, 0.0, 0.4772], ["C", 0.1667, 0.1667, 0.4772], ["C", 0.3333, 0.5, 0.4772], ["C", 0.5, 0.8333, 0.4772], ["C", 0.5, 0.3333, 0.4772], ["C", 0.6667, 0.6667, 0.4772], ["C", 0.8333, 0.0, 0.4772], ["C", 0.6667, 0.1667, 0.4772], ["C", 0.8333, 0.5, 0.4772], ["C", 0.0, 0.8333, 0.4772], ["C", 0.0, 0.3333, 0.4772], ["Si", 0.1667, 0.6667, 0.4358], ["Si", 0.3333, 0.0, 0.4358], ["Si", 0.1667, 0.1667, 0.4358], ["Si", 0.3333, 0.5, 0.4358], ["Si", 0.5, 0.8333, 0.4358], ["Si", 0.5, 0.3333, 0.4358], ["Si", 0.6667, 0.6667, 0.4358], ["Si", 0.8333, 0.0, 0.4358], ["Si", 0.6667, 0.1667, 0.4358], ["Si", 0.8333, 0.5, 0.4358], ["Si", 0.0, 0.8333, 0.4358], ["Si", 0.0, 0.3333, 0.4358], ["C", 1.0, 0.5, 0.4221], ["C", 0.1667, 0.8333, 0.4221], ["C", 0.0, 0.0, 0.4221], ["C", 0.1667, 0.3333, 0.4221], ["C", 0.3333, 0.6667, 0.4221], ["C", 0.3333, 0.1667, 0.4221], ["C", 0.5, 0.5, 0.4221], ["C", 0.6667, 0.8333, 0.4221], ["C", 0.5, 1.0, 0.4221], ["C", 0.6667, 0.3333, 0.4221], ["C", 0.8333, 0.6667, 0.4221], ["C", 0.8333, 0.1667, 0.4221], ["Si", 1.0, 0.5, 0.3805], ["Si", 0.1667, 0.8333, 0.3805], ["Si", 0.0, 0.0, 0.3805], ["Si", 0.1667, 0.3333, 0.3805], ["Si", 0.3333, 0.6667, 0.3805], ["Si", 0.3333, 0.1667, 0.3805], ["Si", 0.5, 0.5, 0.3805], ["Si", 0.6667, 0.8333, 0.3805], ["Si", 0.5, 1.0, 0.3805], ["Si", 0.6667, 0.3333, 0.3805], ["Si", 0.8333, 0.6667, 0.3805], ["Si", 0.8333, 0.1667, 0.3805], ["C", 0.1667, 0.6667, 0.3667], ["C", 0.3333, 0.0, 0.3667], ["C", 0.1667, 0.1667, 0.3667], ["C", 0.3333, 0.5, 0.3667], ["C", 0.5, 0.8333, 0.3667], ["C", 0.5, 0.3333, 0.3667], ["C", 0.6667, 0.6667, 0.3667], ["C", 0.8333, 0.0, 0.3667], ["C", 0.6667, 0.1667, 0.3667], ["C", 0.8333, 0.5, 0.3667], ["C", 0.0, 0.8333, 0.3667], ["C", 0.0, 0.3333, 0.3667], ["H", 0.1667, 0.6667, 0.3432], ["H", 0.3333, 0.0, 0.3432], ["H", 0.1667, 0.1667, 0.3432], ["H", 0.3333, 0.5, 0.3432], ["H", 0.5, 0.8333, 0.3432], ["H", 0.5, 0.3333, 0.3432], ["H", 0.6667, 0.6667, 0.3432], ["H", 0.8333, 0.0, 0.3432], ["H", 0.6667, 0.1667, 0.3432], ["H", 0.8333, 0.5, 0.3432], ["H", 0.0, 0.8333, 0.3432], ["H", 0.0, 0.3333, 0.3432], ["Si", 0.9988, 0.5021, 0.0009], ["Si", 0.1657, 0.8314, 0.0009], ["Si", 0.0001, 0.9992, 0.999], ["Si", 0.1702, 0.3359, 0.9999], ["Si", 0.3315, 0.6684, 0.9996], ["Si", 0.3324, 0.1684, 0.999], ["Si", 0.5026, 0.5019, 0.9995], ["Si", 0.6655, 0.8356, 0.0005], ["Si", 0.5007, 0.9995, 0.9993], ["Si", 0.6675, 0.3364, 0.9997], ["Si", 0.8345, 0.6675, 0.0001], ["Si", 0.8338, 0.1664, 0.0001], ["C", 0.1663, 0.6661, 0.0145], ["C", 0.3339, 0.0012, 0.0126], ["C", 0.1662, 0.1677, 0.0135], ["C", 0.336, 0.5036, 0.0131], ["C", 0.4976, 0.8328, 0.0138], ["C", 0.4999, 0.3341, 0.0134], ["C", 0.6676, 0.6687, 0.0131], ["C", 0.8342, 0.0008, 0.0137], ["C", 0.6672, 0.1683, 0.013], ["C", 0.8334, 0.5009, 0.0143], ["C", 0.0, 0.8332, 0.0138], ["C", 0.001, 0.3346, 0.0125], ["Si", 0.1666, 0.6665, 0.0556], ["Si", 0.3336, 0.0005, 0.0548], ["Si", 0.1666, 0.1668, 0.0549], ["Si", 0.3342, 0.5009, 0.055], ["Si", 0.4991, 0.8329, 0.0552], ["Si", 0.4996, 0.3331, 0.055], ["Si", 0.6667, 0.6669, 0.055], ["Si", 0.8337, 0.0001, 0.0551], ["Si", 0.6665, 0.1669, 0.0549], ["Si", 0.8333, 0.5002, 0.0554], ["Si", 0.9997, 0.8331, 0.0552], ["Si", 0.0001, 0.3332, 0.0549], ["C", 0.1667, 0.5, 0.069], ["C", 0.3333, 0.8333, 0.069], ["C", 0.1667, 1.0, 0.069], ["C", 0.3333, 0.3333, 0.069], ["C", 0.5, 0.6667, 0.069], ["C", 0.5, 0.1667, 0.069], ["C", 0.6667, 0.5, 0.069], ["C", 0.8333, 0.8333, 0.069], ["C", 0.6667, 1.0, 0.069], ["C", 0.8333, 0.3333, 0.069], ["C", 0.0, 0.6667, 0.069], ["C", 0.0, 0.1667, 0.069], ["Si", 0.1667, 0.5, 0.1105], ["Si", 0.3333, 0.8333, 0.1105], ["Si", 0.1667, 1.0, 0.1105], ["Si", 0.3333, 0.3333, 0.1105], ["Si", 0.5, 0.6667, 0.1105], ["Si", 0.5, 0.1667, 0.1105], ["Si", 0.6667, 0.5, 0.1105], ["Si", 0.8333, 0.8333, 0.1105], ["Si", 0.6667, 1.0, 0.1105], ["Si", 0.8333, 0.3333, 0.1105], ["Si", 0.0, 0.6667, 0.1105], ["Si", 0.0, 0.1667, 0.1105], ["C", 0.1667, 0.6667, 0.1244], ["C", 0.3333, 0.0, 0.1244], ["C", 0.1667, 0.1667, 0.1244], ["C", 0.3333, 0.5, 0.1244], ["C", 0.5, 0.8333, 0.1244], ["C", 0.5, 0.3333, 0.1244], ["C", 0.6667, 0.6667, 0.1244], ["C", 0.8333, 0.0, 0.1244], ["C", 0.6667, 0.1667, 0.1244], ["C", 0.8333, 0.5, 0.1244], ["C", 0.0, 0.8333, 0.1244], ["C", 0.0, 0.3333, 0.1244], ["Si", 0.1667, 0.6667, 0.1658], ["Si", 0.3333, 0.0, 0.1658], ["Si", 0.1667, 0.1667, 0.1658], ["Si", 0.3333, 0.5, 0.1658], ["Si", 0.5, 0.8333, 0.1658], ["Si", 0.5, 0.3333, 0.1658], ["Si", 0.6667, 0.6667, 0.1658], ["Si", 0.8333, 0.0, 0.1658], ["Si", 0.6667, 0.1667, 0.1658], ["Si", 0.8333, 0.5, 0.1658], ["Si", 0.0, 0.8333, 0.1658], ["Si", 0.0, 0.3333, 0.1658], ["C", 1.0, 0.5, 0.1795], ["C", 0.1667, 0.8333, 0.1795], ["C", 0.0, 0.0, 0.1795], ["C", 0.1667, 0.3333, 0.1795], ["C", 0.3333, 0.6667, 0.1795], ["C", 0.3333, 0.1667, 0.1795], ["C", 0.5, 0.5, 0.1795], ["C", 0.6667, 0.8333, 0.1795], ["C", 0.5, 1.0, 0.1795], ["C", 0.6667, 0.3333, 0.1795], ["C", 0.8333, 0.6667, 0.1795], ["C", 0.8333, 0.1667, 0.1795], ["Si", 1.0, 0.5, 0.2211], ["Si", 0.1667, 0.8333, 0.2211], ["Si", 0.0, 0.0, 0.2211], ["Si", 0.1667, 0.3333, 0.2211], ["Si", 0.3333, 0.6667, 0.2211], ["Si", 0.3333, 0.1667, 0.2211], ["Si", 0.5, 0.5, 0.2211], ["Si", 0.6667, 0.8333, 0.2211], ["Si", 0.5, 1.0, 0.2211], ["Si", 0.6667, 0.3333, 0.2211], ["Si", 0.8333, 0.6667, 0.2211], ["Si", 0.8333, 0.1667, 0.2211], ["C", 0.1667, 0.6667, 0.2349], ["C", 0.3333, 0.0, 0.2349], ["C", 0.1667, 0.1667, 0.2349], ["C", 0.3333, 0.5, 0.2349], ["C", 0.5, 0.8333, 0.2349], ["C", 0.5, 0.3333, 0.2349], ["C", 0.6667, 0.6667, 0.2349], ["C", 0.8333, 0.0, 0.2349], ["C", 0.6667, 0.1667, 0.2349], ["C", 0.8333, 0.5, 0.2349], ["C", 0.0, 0.8333, 0.2349], ["C", 0.0, 0.3333, 0.2349], ["H", 0.1667, 0.6667, 0.2584], ["H", 0.3333, 0.0, 0.2584], ["H", 0.1667, 0.1667, 0.2584], ["H", 0.3333, 0.5, 0.2584], ["H", 0.5, 0.8333, 0.2584], ["H", 0.5, 0.3333, 0.2584], ["H", 0.6667, 0.6667, 0.2584], ["H", 0.8333, 0.0, 0.2584], ["H", 0.6667, 0.1667, 0.2584], ["H", 0.8333, 0.5, 0.2584], ["H", 0.0, 0.8333, 0.2584], ["H", 0.0, 0.3333, 0.2584], ["O", 0.0042, 0.9308, 0.8958], ["O", 0.3685, 0.2578, 0.8138], ["O", 0.6605, 0.8511, 0.9648], ["N", 0.699, 0.6261, 0.7522], ["O", 0.1408, 0.9561, 0.7082], ["O", 0.3542, 0.4157, 0.7571], ["O", 0.3111, 0.67, 0.9627], ["Y", 0.1167, 0.8422, 0.8655], ["Nb", 0.8604, 0.611, 0.7844], ["O", 0.6632, 0.3581, 0.6375], ["Y", 0.2398, 0.5014, 0.7308], ["O", 0.1987, 0.5199, 0.7836], ["Nb", 0.8774, 0.159, 0.733], ["O", 0.0054, 0.9913, 0.9639], ["O", 0.2102, 0.2455, 0.9071], ["N", 0.1869, 0.0748, 0.7676], ["O", 0.8795, 0.7786, 0.7994], ["N", 0.5049, 0.5894, 0.7126], ["O", 0.7871, 0.7941, 0.6925], ["O", 0.8473, 0.678, 0.6379], ["O", 0.0404, 0.6386, 0.7908], ["Nb", 0.2809, 0.1093, 0.7291], ["O", 0.8486, 0.2818, 0.8329], ["Y", 0.9833, 0.32, 0.6683], ["N", 0.3238, 0.1788, 0.9608], ["O", 0.6079, 0.2767, 0.8628], ["O", 0.3123, 0.2684, 0.7049], ["O", 0.321, 0.0444, 0.8906], ["Nb", 0.4472, 0.9014, 0.7269], ["O", 0.6007, 0.9083, 0.7048], ["Nb", 0.3069, 0.3327, 0.661], ["N", 0.2241, 0.4691, 0.8421], ["O", 0.7023, 0.1319, 0.749], ["O", 0.8271, 0.156, 0.9634], ["O", 0.7839, 0.9326, 0.8553], ["O", 0.1517, 0.3135, 0.6359], ["O", 0.8137, 0.4811, 0.9087], ["Nb", 0.7061, 0.5101, 0.9358], ["O", 0.6572, 0.7952, 0.6366], ["Nb", 0.1995, 0.606, 0.8197], ["Nb", 0.5294, 0.9166, 0.7927], ["N", 0.3245, 0.1808, 0.6427], ["O", 0.006, 0.2195, 0.7654], ["O", 0.8064, 0.442, 0.7544], ["O", 0.7004, 0.6625, 0.9119], ["O", 0.6161, 0.1073, 0.9115], ["O", 0.1409, 0.767, 0.9109], ["O", 0.2917, 0.7281, 0.7145], ["Y", 0.6614, 0.5875, 0.6658], ["O", 0.3423, 0.6791, 0.6365], ["O", 0.5287, 0.0124, 0.64], ["Nb", 0.6708, 0.7599, 0.7278], ["O", 0.5339, 0.8117, 0.758], ["O", 0.8282, 0.6537, 0.964], ["O", 0.5277, 0.0955, 0.8045], ["Nb", 0.6795, 0.009, 0.941], ["O", 0.3775, 0.5109, 0.9022], ["Nb", 0.814, 0.4278, 0.7118], ["Y", 0.9489, 0.9903, 0.7843], ["O", 0.7581, 0.254, 0.6891], ["O", 0.513, 0.9949, 0.9635], ["O", 0.421, 0.0457, 0.7087], ["O", 0.0765, 0.6277, 0.8483], ["Y", 0.1966, 0.6661, 0.6664], ["O", 0.8657, 0.7047, 0.8629], ["O", 0.5162, 0.3496, 0.9163], ["Y", 0.0085, 0.8612, 0.6682], ["O", 0.7242, 0.0137, 0.8031], ["O", 0.1637, 0.8181, 0.9649], ["O", 0.3958, 0.7775, 0.8188], ["N", 0.4589, 0.4784, 0.64], ["O", 0.3849, 0.9343, 0.7649], ["Y", 0.7318, 0.9741, 0.6639], ["O", 0.7552, 0.4674, 0.8119], ["O", 0.1284, 0.5066, 0.9088], ["O", 0.6758, 0.3574, 0.9641], ["Nb", 0.3358, 0.0917, 0.7968], ["O", 0.1586, 0.8236, 0.6399], ["Y", 0.5393, 0.1881, 0.6674], ["Nb", 0.3347, 0.3353, 0.94], ["O", 0.9507, 0.5915, 0.6926], ["O", 0.9776, 0.9947, 0.6385], ["Nb", 0.8896, 0.1357, 0.8466], ["O", 0.921, 0.1168, 0.6948], ["Nb", 0.5312, 0.4465, 0.7367], ["Y", 0.7398, 0.2642, 0.7905], ["O", 0.1951, 0.3524, 0.9639], ["O", 0.9893, 0.2319, 0.8786], ["Nb", 0.8099, 0.821, 0.887], ["O", 0.7415, 0.9366, 0.9108], ["O", 0.0036, 0.5164, 0.9643], ["O", 0.2232, 0.9541, 0.8238], ["O", 0.0187, 0.4982, 0.6379], ["Nb", 0.1515, 0.6432, 0.9391], ["Y", 0.2215, 0.3308, 0.7973], ["Nb", 0.2046, 0.4115, 0.8856], ["O", 0.5064, 0.4963, 0.9629], ["Nb", 0.512, 0.1887, 0.8957], ["O", 0.4685, 0.2406, 0.7526], ["Y", 0.8319, 0.4759, 0.8591], ["Y", 0.1498, 0.9759, 0.9341], ["N", 0.6294, 0.4125, 0.7015], ["O", 0.209, 0.4571, 0.6841], ["O", 0.8345, 0.1656, 0.6361], ["O", 0.0331, 0.1439, 0.8222], ["O", 0.9839, 0.3705, 0.7217], ["O", 0.8292, 0.9563, 0.7444]]}, "definitions": "The barrier for holes is the channel's valence edge less the insulator's, and that for electrons is the insulator's conduction edge less the channel's. By our own rule, the glass's valence edge passes over one filled level for every 20 anions, which in oxides usually puts it 0.2 to 0.7 eV under the highest, and with nitrogen can put it further. Its conduction edge passes over up to as many empty levels that are spread over fewer than ten atoms.", "run_times": ["r²SCAN and HSE06 on the channel's crystal (8 atoms): 8 s on 16 vCPUs (Intel Xeon).", "melt, quench and vibrations of the glass with PET-MAD, 6 runs (105 atoms): 1,678 to 1,770 s each on 4 vCPUs (AMD EPYC).", "r²SCAN relaxation of the glass in the DFT code, 6 runs (105 atoms): 185 to 627 s each on 16 vCPUs (AMD EPYC, Intel Xeon).", "levels of the glass in the DFT code, once with HSE06 and twice with dielectric-dependent PBE0, 6 runs (105 atoms): 272 to 821 s each on 16 vCPUs (AMD EPYC, Intel Xeon).", "melt and quench of the insulator on the channel with PET-MAD, 10 runs (275 atoms): 678 to 1,442 s each on 16 vCPUs (AMD EPYC, Intel Xeon).", "r²SCAN relaxation of the stack in the DFT code, 10 runs (371 atoms): 176 to 492 s each on 16 vCPUs (AMD EPYC, Intel Xeon)."]}